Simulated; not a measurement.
{"formula": "MnGa4", "space_group": "Im-3m", "property": "a calculation that gave no result", "of": {"calculation": "a search for hops in a learned potential", "settings": {"ion": "Ga", "by": "vacancy"}}, "method": {"name": "a search for hops in a learned potential, for the crystal as relaxed in r²SCAN", "program": "UPET 0.3.1, and the DFT code"}, "notes": ["The remaining notes are on the crystal's structure and ground state.", "r²SCAN can give a metal moments that are too large, or that the real one lacks, and can choose the wrong order."], "structure": {"cell": {"a": 5.569}, "sites": [["Mn", "2a", 0, 0, 0], ["Ga", "8c", 0.25, 0.25, 0.25]], "relaxed_in": "r²SCAN", "starting_structure": "a calculated one from the Materials Project"}, "ground_state": {"method": "r²SCAN", "program": "dft", "energy_above_hull_meV_per_atom": 0, "magnetic_order": "antiferromagnetic"}, "notes_on_the_results": {"notes": ["No barrier is given for Ga by vacancies, since the lowest path that was found between Ga's own sites needs a hop of 2.78 Å, while Mn's lie 2.41 Å from them, so that a cycle of jumps through those, which isn't tried, may be lower. So DFT had no sound path to calculate. The search ran in the learned potential PET-OMat, in a supercell of 80 atoms that repeats every 11.1 Å, with the crystal's lattice held. The vacancy and its saddles were then relaxed again in a cell of 320 atoms (19.3 Å), whose energies are given. Energies are counted from the vacancy's lowest form. The lowest hop is one of 2.78 Å along ⟨100⟩, with its saddle at 0.34 eV. Of 3 candidate hops, 1 was followed to a saddle. As the potential relaxes them, without DFT, the hops that it followed to a saddle cross the crystal in all three directions at 0.34 eV, which fails a check and may be far off. That figure doesn't count as a value. Every barrier, place, length and energy here, but the perfect crystal's, comes from structures that the learned potential relaxed and DFT didn't. Within one search, any second potential only recalculates the energies, with no atom moved, and its figures aren't given here."]}, "run_times": {"this_calculation": ["The learned potential PET-OMat, relaxations and nudged elastic bands for a vacancy's hops, then single points of the smaller cell in MACE-MPA-0 (79 atoms, at least 1 path, minima and saddles relaxed again with 319 atoms): 47 s on 16 vCPUs (Intel Xeon)."]}}